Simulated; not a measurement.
{"material": "amorphous Sr₀.₈In₀.₂O₁.₁ on 4H-SiC", "family": "amorphous insulators on GaN and silicon carbide", "design": {"channel": "4H-SiC", "host": "Sr", "guest": "In", "share": 0.2, "nitrogen": 0}, "what": "one periodic stack of amorphous Sr₀.₈In₀.₂O₁.₁ and 4H-SiC(0001), with two interfaces", "formula": "In10Sr40C120H24O67Si120", "method": "Quenched from the melt with the learned potential PET-MAD, and partly relaxed in r²SCAN with the channel's inner planes held. The barriers use this stack's line-up, HSE06 edges for the channel, and dielectric-dependent PBE0 edges for the vibrating glass. The channel is two mirrored halves, whose backs are capped with hydrogen and face each other across a gap.", "check_against_measurements": {"summary": "Barriers for holes were compared with 18 photoemission values from three groups, mostly of simple oxides on GaN. A change of insulator within one group's values was 0.63 eV off, against 1.03 eV for predicting no change, but among the metal oxides alone it was hardly better than predicting no change. Barriers for electrons failed the same check (1.6 eV off, no better than no change), and oxynitrides, the interface's own dipole and the other properties are unchecked.", "properties": {"barrier for holes": {"bar": "missed, with an error in a change of 0.63 eV, where 0.5 was allowed and predicting no change gives 1.03", "least_change_taken_as_resolved": "0.65 eV"}}, "failed": {"barrier for electrons": "an error in a change of 1.63 eV, against a bar of 0.50 and 1.60 for predicting no change"}}, "known_limit": "Against 12 measured cases on GaN and SiC, ten of this method's conduction edges were within about 0.8 eV, as often high as low. MgO's was about 3 eV too low, and that of an oxide of Al and Ti 1.5 eV too high. So a change in the barrier for electrons between insulators was no better than predicting none.", "caveats": ["By our own rule, a cell is partly crystallised if its cations' strongest Bragg peak is over half a perfect crystal's. Glassy ones have 0.15 to 0.4 of it, and some lie between.", "The hybrid's gaps of these glasses can miss those of real films by about 2 eV either way. Silica's is 9.9 eV against a measured 8.9 (Afanas'ev and Stesmans, 2000), and MgO's barriers on GaN are 2.3 eV for holes and 0.1 for electrons, against a measured 1.2 and 2.8 (Supardan and colleagues, 2019)."], "quench_ps": 13.8, "partly_crystallised": false, "strongest_bragg_peak_of_the_cations": 0.33, "barriers_ev": {"electrons": -0.974, "holes": 2.002}, "r2scan_gap_at_one_k_point_ev": 1.462, "largest_force_left_ev_angstrom": 0.073, "structure_from_learned_potential": {"lattice_angstrom": [[9.228, 5.328, 0.0], [-9.228, 5.328, 0.0], [0.0, 0.0, 51.539]], "sites_fractional": [["Si", 1.0, 0.5009, 0.5325], ["Si", 0.1603, 0.829, 0.5325], ["Si", 0.0077, 0.0061, 0.5323], ["Si", 0.1703, 0.3345, 0.5316], ["Si", 0.3332, 0.6687, 0.5325], ["Si", 0.3363, 0.1685, 0.5327], ["Si", 0.4976, 0.5017, 0.5339], ["Si", 0.6666, 0.8317, 0.5322], ["Si", 0.5042, 0.9981, 0.5339], ["Si", 0.6678, 0.3342, 0.5328], ["Si", 0.8316, 0.6657, 0.5333], ["Si", 0.8348, 0.1662, 0.5238], ["C", 0.1649, 0.6657, 0.5196], ["C", 0.3347, 0.9983, 0.5213], ["C", 0.1708, 0.1689, 0.5192], ["C", 0.3331, 0.5016, 0.5197], ["C", 0.5019, 0.8342, 0.5197], ["C", 0.5016, 0.3348, 0.5204], ["C", 0.6665, 0.6657, 0.5202], ["C", 0.8365, 0.9994, 0.5194], ["C", 0.6665, 0.1663, 0.5195], ["C", 0.8339, 0.5007, 0.5201], ["C", 0.9973, 0.8344, 0.52], ["C", 0.0023, 0.3351, 0.5193], ["Si", 0.1662, 0.6667, 0.4832], ["Si", 0.3334, 0.9992, 0.4839], ["Si", 0.1682, 0.1671, 0.4829], ["Si", 0.334, 0.5005, 0.4833], ["Si", 0.4996, 0.833, 0.4833], ["Si", 0.5002, 0.3342, 0.4836], ["Si", 0.6661, 0.6658, 0.4836], ["Si", 0.8338, 0.9988, 0.4822], ["Si", 0.6653, 0.1664, 0.4823], ["Si", 0.8333, 0.5009, 0.4834], ["Si", 0.9993, 0.8333, 0.4833], ["Si", 0.0013, 0.3348, 0.4822], ["C", 0.1667, 0.5, 0.4708], ["C", 0.3333, 0.8333, 0.4708], ["C", 0.1667, 1.0, 0.4708], ["C", 0.3333, 0.3333, 0.4708], ["C", 0.5, 0.6667, 0.4708], ["C", 0.5, 0.1667, 0.4708], ["C", 0.6667, 0.5, 0.4708], ["C", 0.8333, 0.8333, 0.4708], ["C", 0.6667, 1.0, 0.4708], ["C", 0.8333, 0.3333, 0.4708], ["C", 0.0, 0.6667, 0.4708], ["C", 0.0, 0.1667, 0.4708], ["Si", 0.1667, 0.5, 0.434], ["Si", 0.3333, 0.8333, 0.434], ["Si", 0.1667, 1.0, 0.434], ["Si", 0.3333, 0.3333, 0.434], ["Si", 0.5, 0.6667, 0.434], ["Si", 0.5, 0.1667, 0.434], ["Si", 0.6667, 0.5, 0.434], ["Si", 0.8333, 0.8333, 0.434], ["Si", 0.6667, 1.0, 0.434], ["Si", 0.8333, 0.3333, 0.434], ["Si", 0.0, 0.6667, 0.434], ["Si", 0.0, 0.1667, 0.434], ["C", 0.1667, 0.6667, 0.4218], ["C", 0.3333, 0.0, 0.4218], ["C", 0.1667, 0.1667, 0.4218], ["C", 0.3333, 0.5, 0.4218], ["C", 0.5, 0.8333, 0.4218], ["C", 0.5, 0.3333, 0.4218], ["C", 0.6667, 0.6667, 0.4218], ["C", 0.8333, 0.0, 0.4218], ["C", 0.6667, 0.1667, 0.4218], ["C", 0.8333, 0.5, 0.4218], ["C", 0.0, 0.8333, 0.4218], ["C", 0.0, 0.3333, 0.4218], ["Si", 0.1667, 0.6667, 0.3852], ["Si", 0.3333, 0.0, 0.3852], ["Si", 0.1667, 0.1667, 0.3852], ["Si", 0.3333, 0.5, 0.3852], ["Si", 0.5, 0.8333, 0.3852], ["Si", 0.5, 0.3333, 0.3852], ["Si", 0.6667, 0.6667, 0.3852], ["Si", 0.8333, 0.0, 0.3852], ["Si", 0.6667, 0.1667, 0.3852], ["Si", 0.8333, 0.5, 0.3852], ["Si", 0.0, 0.8333, 0.3852], ["Si", 0.0, 0.3333, 0.3852], ["C", 1.0, 0.5, 0.3731], ["C", 0.1667, 0.8333, 0.3731], ["C", 0.0, 0.0, 0.3731], ["C", 0.1667, 0.3333, 0.3731], ["C", 0.3333, 0.6667, 0.3731], ["C", 0.3333, 0.1667, 0.3731], ["C", 0.5, 0.5, 0.3731], ["C", 0.6667, 0.8333, 0.3731], ["C", 0.5, 1.0, 0.3731], ["C", 0.6667, 0.3333, 0.3731], ["C", 0.8333, 0.6667, 0.3731], ["C", 0.8333, 0.1667, 0.3731], ["Si", 1.0, 0.5, 0.3363], ["Si", 0.1667, 0.8333, 0.3363], ["Si", 0.0, 0.0, 0.3363], ["Si", 0.1667, 0.3333, 0.3363], ["Si", 0.3333, 0.6667, 0.3363], ["Si", 0.3333, 0.1667, 0.3363], ["Si", 0.5, 0.5, 0.3363], ["Si", 0.6667, 0.8333, 0.3363], ["Si", 0.5, 1.0, 0.3363], ["Si", 0.6667, 0.3333, 0.3363], ["Si", 0.8333, 0.6667, 0.3363], ["Si", 0.8333, 0.1667, 0.3363], ["C", 0.1667, 0.6667, 0.3241], ["C", 0.3333, 0.0, 0.3241], ["C", 0.1667, 0.1667, 0.3241], ["C", 0.3333, 0.5, 0.3241], ["C", 0.5, 0.8333, 0.3241], ["C", 0.5, 0.3333, 0.3241], ["C", 0.6667, 0.6667, 0.3241], ["C", 0.8333, 0.0, 0.3241], ["C", 0.6667, 0.1667, 0.3241], ["C", 0.8333, 0.5, 0.3241], ["C", 0.0, 0.8333, 0.3241], ["C", 0.0, 0.3333, 0.3241], ["H", 0.1667, 0.6667, 0.3033], ["H", 0.3333, 0.0, 0.3033], ["H", 0.1667, 0.1667, 0.3033], ["H", 0.3333, 0.5, 0.3033], ["H", 0.5, 0.8333, 0.3033], ["H", 0.5, 0.3333, 0.3033], ["H", 0.6667, 0.6667, 0.3033], ["H", 0.8333, 0.0, 0.3033], ["H", 0.6667, 0.1667, 0.3033], ["H", 0.8333, 0.5, 0.3033], ["H", 0.0, 0.8333, 0.3033], ["H", 0.0, 0.3333, 0.3033], ["Si", 0.9881, 0.4872, 0.9991], ["Si", 0.166, 0.8319, 0.999], ["Si", 0.9955, 0.9992, 0.9986], ["Si", 0.1627, 0.3317, 0.9985], ["Si", 0.3217, 0.6605, 0.9992], ["Si", 0.3303, 0.1685, 0.9987], ["Si", 0.4986, 0.5037, 0.9975], ["Si", 0.6629, 0.8351, 0.9979], ["Si", 0.4979, 0.0013, 0.0097], ["Si", 0.6613, 0.3339, 0.0003], ["Si", 0.8348, 0.6653, 0.9995], ["Si", 0.8299, 0.1639, 0.9998], ["C", 0.1574, 0.6614, 0.0116], ["C", 0.3302, 0.001, 0.0125], ["C", 0.163, 0.1654, 0.0114], ["C", 0.3304, 0.4988, 0.0112], ["C", 0.4941, 0.8306, 0.012], ["C", 0.4957, 0.3352, 0.0116], ["C", 0.6656, 0.6687, 0.0109], ["C", 0.8292, 0.9979, 0.0117], ["C", 0.6663, 0.1684, 0.013], ["C", 0.8287, 0.4966, 0.0126], ["C", 0.001, 0.8354, 0.0115], ["C", 0.9965, 0.3281, 0.0124], ["Si", 0.164, 0.6648, 0.0483], ["Si", 0.3314, 0.0002, 0.0497], ["Si", 0.1659, 0.1669, 0.0482], ["Si", 0.3325, 0.4991, 0.0481], ["Si", 0.4992, 0.8313, 0.0494], ["Si", 0.4991, 0.3349, 0.0483], ["Si", 0.6667, 0.667, 0.0479], ["Si", 0.8334, 0.9994, 0.0484], ["Si", 0.6682, 0.1684, 0.0499], ["Si", 0.8328, 0.5, 0.0487], ["Si", 0.0, 0.8336, 0.0483], ["Si", 0.0001, 0.3325, 0.0486], ["C", 0.1667, 0.5, 0.061], ["C", 0.3333, 0.8333, 0.061], ["C", 0.1667, 1.0, 0.061], ["C", 0.3333, 0.3333, 0.061], ["C", 0.5, 0.6667, 0.061], ["C", 0.5, 0.1667, 0.061], ["C", 0.6667, 0.5, 0.061], ["C", 0.8333, 0.8333, 0.061], ["C", 0.6667, 1.0, 0.061], ["C", 0.8333, 0.3333, 0.061], ["C", 0.0, 0.6667, 0.061], ["C", 0.0, 0.1667, 0.061], ["Si", 0.1667, 0.5, 0.0977], ["Si", 0.3333, 0.8333, 0.0977], ["Si", 0.1667, 1.0, 0.0977], ["Si", 0.3333, 0.3333, 0.0977], ["Si", 0.5, 0.6667, 0.0977], ["Si", 0.5, 0.1667, 0.0977], ["Si", 0.6667, 0.5, 0.0977], ["Si", 0.8333, 0.8333, 0.0977], ["Si", 0.6667, 1.0, 0.0977], ["Si", 0.8333, 0.3333, 0.0977], ["Si", 0.0, 0.6667, 0.0977], ["Si", 0.0, 0.1667, 0.0977], ["C", 0.1667, 0.6667, 0.1099], ["C", 0.3333, 0.0, 0.1099], ["C", 0.1667, 0.1667, 0.1099], ["C", 0.3333, 0.5, 0.1099], ["C", 0.5, 0.8333, 0.1099], ["C", 0.5, 0.3333, 0.1099], ["C", 0.6667, 0.6667, 0.1099], ["C", 0.8333, 0.0, 0.1099], ["C", 0.6667, 0.1667, 0.1099], ["C", 0.8333, 0.5, 0.1099], ["C", 0.0, 0.8333, 0.1099], ["C", 0.0, 0.3333, 0.1099], ["Si", 0.1667, 0.6667, 0.1466], ["Si", 0.3333, 0.0, 0.1466], ["Si", 0.1667, 0.1667, 0.1466], ["Si", 0.3333, 0.5, 0.1466], ["Si", 0.5, 0.8333, 0.1466], ["Si", 0.5, 0.3333, 0.1466], ["Si", 0.6667, 0.6667, 0.1466], ["Si", 0.8333, 0.0, 0.1466], ["Si", 0.6667, 0.1667, 0.1466], ["Si", 0.8333, 0.5, 0.1466], ["Si", 0.0, 0.8333, 0.1466], ["Si", 0.0, 0.3333, 0.1466], ["C", 1.0, 0.5, 0.1587], ["C", 0.1667, 0.8333, 0.1587], ["C", 0.0, 0.0, 0.1587], ["C", 0.1667, 0.3333, 0.1587], ["C", 0.3333, 0.6667, 0.1587], ["C", 0.3333, 0.1667, 0.1587], ["C", 0.5, 0.5, 0.1587], ["C", 0.6667, 0.8333, 0.1587], ["C", 0.5, 1.0, 0.1587], ["C", 0.6667, 0.3333, 0.1587], ["C", 0.8333, 0.6667, 0.1587], ["C", 0.8333, 0.1667, 0.1587], ["Si", 1.0, 0.5, 0.1954], ["Si", 0.1667, 0.8333, 0.1954], ["Si", 0.0, 0.0, 0.1954], ["Si", 0.1667, 0.3333, 0.1954], ["Si", 0.3333, 0.6667, 0.1954], ["Si", 0.3333, 0.1667, 0.1954], ["Si", 0.5, 0.5, 0.1954], ["Si", 0.6667, 0.8333, 0.1954], ["Si", 0.5, 1.0, 0.1954], ["Si", 0.6667, 0.3333, 0.1954], ["Si", 0.8333, 0.6667, 0.1954], ["Si", 0.8333, 0.1667, 0.1954], ["C", 0.1667, 0.6667, 0.2077], ["C", 0.3333, 0.0, 0.2077], ["C", 0.1667, 0.1667, 0.2077], ["C", 0.3333, 0.5, 0.2077], ["C", 0.5, 0.8333, 0.2077], ["C", 0.5, 0.3333, 0.2077], ["C", 0.6667, 0.6667, 0.2077], ["C", 0.8333, 0.0, 0.2077], ["C", 0.6667, 0.1667, 0.2077], ["C", 0.8333, 0.5, 0.2077], ["C", 0.0, 0.8333, 0.2077], ["C", 0.0, 0.3333, 0.2077], ["H", 0.1667, 0.6667, 0.2284], ["H", 0.3333, 0.0, 0.2284], ["H", 0.1667, 0.1667, 0.2284], ["H", 0.3333, 0.5, 0.2284], ["H", 0.5, 0.8333, 0.2284], ["H", 0.5, 0.3333, 0.2284], ["H", 0.6667, 0.6667, 0.2284], ["H", 0.8333, 0.0, 0.2284], ["H", 0.6667, 0.1667, 0.2284], ["H", 0.8333, 0.5, 0.2284], ["H", 0.0, 0.8333, 0.2284], ["H", 0.0, 0.3333, 0.2284], ["Sr", 0.4505, 0.9052, 0.951], ["Sr", 0.8854, 0.6185, 0.8215], ["O", 0.646, 0.8428, 0.9669], ["Sr", 0.4895, 0.1553, 0.6552], ["O", 0.3291, 0.9078, 0.6678], ["O", 0.7257, 0.5338, 0.8606], ["O", 0.5955, 0.4353, 0.6452], ["O", 0.2155, 0.2836, 0.7899], ["Sr", 0.228, 0.6651, 0.6539], ["Sr", 0.9806, 0.4465, 0.7052], ["O", 0.7636, 0.0884, 0.7915], ["O", 0.7362, 0.9861, 0.6186], ["O", 0.382, 0.4267, 0.7356], ["O", 0.6739, 0.3225, 0.5638], ["O", 0.4891, 0.0772, 0.7482], ["Sr", 0.6272, 0.458, 0.5942], ["In", 0.7604, 0.2854, 0.9394], ["O", 0.0174, 0.0257, 0.5638], ["O", 0.7934, 0.5169, 0.7372], ["O", 0.9759, 0.1505, 0.8502], ["In", 0.3302, 0.621, 0.8195], ["O", 0.8671, 0.4301, 0.6124], ["O", 0.0439, 0.5488, 0.8983], ["Sr", 0.1565, 0.997, 0.9364], ["Sr", 0.0273, 0.6419, 0.9413], ["O", 0.0332, 0.285, 0.7421], ["O", 0.8287, 0.659, 0.5654], ["O", 0.7496, 0.4492, 0.9159], ["O", 0.1623, 0.4886, 0.8446], ["O", 0.696, 0.8307, 0.8705], ["Sr", 0.3467, 0.1969, 0.7559], ["O", 0.5528, 0.3675, 0.7874], ["Sr", 0.6785, 0.9902, 0.8336], ["O", 0.3323, 0.1676, 0.5644], ["Sr", 0.6542, 0.7013, 0.6485], ["In", 0.3984, 0.3423, 0.8136], ["O", 0.3907, 0.83, 0.8311], ["O", 0.8516, 0.1863, 0.9168], ["O", 0.4538, 0.4668, 0.8981], ["O", 0.3445, 0.1954, 0.8443], ["O", 0.622, 0.6455, 0.6924], ["In", 0.1847, 0.1886, 0.5888], ["O", 0.7611, 0.3089, 0.673], ["O", 0.3703, 0.2026, 0.6908], ["O", 0.1594, 0.3321, 0.9667], ["O", 0.8625, 0.6974, 0.6221], ["Sr", 0.9279, 0.3133, 0.8759], ["O", 0.8158, 0.1592, 0.9683], ["In", 0.5821, 0.6104, 0.8696], ["Sr", 0.5124, 0.8096, 0.5951], ["Sr", 0.2305, 0.312, 0.8684], ["O", 0.3888, 0.6236, 0.7814], ["O", 0.158, 0.3289, 0.5629], ["O", 0.1209, 0.1725, 0.9113], ["Sr", 0.3165, 0.5263, 0.9341], ["Sr", 0.2262, 0.9406, 0.8254], ["O", 0.136, 0.8158, 0.5636], ["O", 0.0942, 0.2626, 0.6167], ["Sr", 0.2431, 0.7112, 0.8739], ["Sr", 0.7211, 0.7109, 0.9396], ["Sr", 0.611, 0.4155, 0.6991], ["Sr", 0.5633, 0.9063, 0.765], ["O", 0.5252, 0.0074, 0.5653], ["Sr", 0.6124, 0.5819, 0.7593], ["Sr", 0.1884, 0.5042, 0.5951], ["O", 0.8517, 0.6654, 0.9687], ["O", 0.333, 0.6779, 0.5635], ["O", 0.0273, 0.8335, 0.7953], ["O", 0.1127, 0.9878, 0.7347], ["O", 0.9656, 0.455, 0.9683], ["O", 0.4918, 0.5045, 0.5649], ["O", 0.5405, 0.1313, 0.9217], ["O", 0.9438, 0.7935, 0.9126], ["Sr", 0.3092, 0.962, 0.7121], ["O", 0.4085, 0.6116, 0.6305], ["Sr", 0.6244, 0.986, 0.8973], ["Sr", 0.0339, 0.6733, 0.7606], ["O", 0.1909, 0.8466, 0.9678], ["Sr", 0.5637, 0.2774, 0.8768], ["In", 0.991, 0.1744, 0.9436], ["O", 0.501, 0.5113, 0.9657], ["Sr", 0.7278, 0.2947, 0.7686], ["O", 0.4498, 0.5274, 0.8365], ["In", 0.8254, 0.4966, 0.6479], ["Sr", 0.3131, 0.3561, 0.6468], ["Sr", 0.4915, 0.3263, 0.9373], ["In", 0.897, 0.6177, 0.888], ["O", 0.0505, 0.777, 0.8577], ["O", 0.9432, 0.479, 0.7929], ["O", 0.6809, 0.1588, 0.8627], ["Sr", 0.9592, 0.9521, 0.8752], ["O", 0.276, 0.1232, 0.6208], ["Sr", 0.0916, 0.8879, 0.6502], ["O", 0.649, 0.3174, 0.9693], ["Sr", 0.9007, 0.1566, 0.6499], ["Sr", 0.8042, 0.2216, 0.5853], ["Sr", 0.9569, 0.0069, 0.7703], ["In", 0.9827, 0.6403, 0.5908], ["Sr", 0.1395, 0.1941, 0.7056], ["O", 0.6814, 0.8445, 0.5631], ["O", 0.9904, 0.6408, 0.6735], ["Sr", 0.8601, 0.8144, 0.71], ["O", 0.9974, 0.4872, 0.564], ["O", 0.2088, 0.6252, 0.7337], ["Sr", 0.0007, 0.2957, 0.8095], ["O", 0.988, 0.0023, 0.9665], ["O", 0.7361, 0.8352, 0.7494], ["O", 0.9637, 0.9982, 0.6746], ["O", 0.4006, 0.7687, 0.9119], ["O", 0.1712, 0.7292, 0.6136], ["In", 0.2228, 0.4548, 0.7572], ["Sr", 0.3191, 0.97, 0.5907], ["Sr", 0.8523, 0.8728, 0.5935], ["O", 0.3268, 0.1578, 0.9677], ["O", 0.1742, 0.4178, 0.6797], ["O", 0.3168, 0.6668, 0.9682], ["Sr", 0.3846, 0.5958, 0.7049]]}, "structure_after_r2scan": {"lattice_angstrom": [[9.228, 5.328, 0.0], [-9.228, 5.328, 0.0], [0.0, 0.0, 51.539]], "sites_fractional": [["Si", 0.001, 0.5009, 0.5321], ["Si", 0.1608, 0.8284, 0.5323], ["Si", 0.0085, 0.0055, 0.5321], ["Si", 0.1698, 0.3329, 0.5315], ["Si", 0.3338, 0.6682, 0.5325], ["Si", 0.3373, 0.168, 0.5324], ["Si", 0.4977, 0.5003, 0.5339], ["Si", 0.6675, 0.8307, 0.532], ["Si", 0.506, 0.9975, 0.5335], ["Si", 0.6687, 0.3341, 0.5326], ["Si", 0.8323, 0.6649, 0.5331], ["Si", 0.8351, 0.1654, 0.5227], ["C", 0.1662, 0.6659, 0.5195], ["C", 0.3354, 0.9977, 0.5214], ["C", 0.1715, 0.1684, 0.5192], ["C", 0.3331, 0.5008, 0.5199], ["C", 0.5026, 0.8331, 0.5197], ["C", 0.5024, 0.3344, 0.5203], ["C", 0.6667, 0.6647, 0.5202], ["C", 0.837, 0.9989, 0.5195], ["C", 0.6673, 0.1662, 0.5193], ["C", 0.8347, 0.5003, 0.52], ["C", 0.9979, 0.8338, 0.52], ["C", 0.0022, 0.3342, 0.5193], ["Si", 0.1664, 0.6669, 0.4832], ["Si", 0.3335, 0.9988, 0.4839], ["Si", 0.1684, 0.167, 0.4829], ["Si", 0.334, 0.5002, 0.4834], ["Si", 0.4996, 0.8325, 0.4833], ["Si", 0.5005, 0.3343, 0.4836], ["Si", 0.666, 0.6654, 0.4836], ["Si", 0.8339, 0.9985, 0.4821], ["Si", 0.6654, 0.1664, 0.4821], ["Si", 0.8334, 0.501, 0.4834], ["Si", 0.9995, 0.8332, 0.4834], ["Si", 0.0013, 0.3348, 0.482], ["C", 0.1667, 0.5, 0.4708], ["C", 0.3333, 0.8333, 0.4708], ["C", 0.1667, 1.0, 0.4708], ["C", 0.3333, 0.3333, 0.4708], ["C", 0.5, 0.6667, 0.4708], ["C", 0.5, 0.1667, 0.4708], ["C", 0.6667, 0.5, 0.4708], ["C", 0.8333, 0.8333, 0.4708], ["C", 0.6667, 1.0, 0.4708], ["C", 0.8333, 0.3333, 0.4708], ["C", 0.0, 0.6667, 0.4708], ["C", 0.0, 0.1667, 0.4708], ["Si", 0.1667, 0.5, 0.434], ["Si", 0.3333, 0.8333, 0.434], ["Si", 0.1667, 1.0, 0.434], ["Si", 0.3333, 0.3333, 0.434], ["Si", 0.5, 0.6667, 0.434], ["Si", 0.5, 0.1667, 0.434], ["Si", 0.6667, 0.5, 0.434], ["Si", 0.8333, 0.8333, 0.434], ["Si", 0.6667, 1.0, 0.434], ["Si", 0.8333, 0.3333, 0.434], ["Si", 0.0, 0.6667, 0.434], ["Si", 0.0, 0.1667, 0.434], ["C", 0.1667, 0.6667, 0.4218], ["C", 0.3333, 0.0, 0.4218], ["C", 0.1667, 0.1667, 0.4218], ["C", 0.3333, 0.5, 0.4218], ["C", 0.5, 0.8333, 0.4218], ["C", 0.5, 0.3333, 0.4218], ["C", 0.6667, 0.6667, 0.4218], ["C", 0.8333, 0.0, 0.4218], ["C", 0.6667, 0.1667, 0.4218], ["C", 0.8333, 0.5, 0.4218], ["C", 0.0, 0.8333, 0.4218], ["C", 0.0, 0.3333, 0.4218], ["Si", 0.1667, 0.6667, 0.3852], ["Si", 0.3333, 0.0, 0.3852], ["Si", 0.1667, 0.1667, 0.3852], ["Si", 0.3333, 0.5, 0.3852], ["Si", 0.5, 0.8333, 0.3852], ["Si", 0.5, 0.3333, 0.3852], ["Si", 0.6667, 0.6667, 0.3852], ["Si", 0.8333, 0.0, 0.3852], ["Si", 0.6667, 0.1667, 0.3852], ["Si", 0.8333, 0.5, 0.3852], ["Si", 0.0, 0.8333, 0.3852], ["Si", 0.0, 0.3333, 0.3852], ["C", 1.0, 0.5, 0.3731], ["C", 0.1667, 0.8333, 0.3731], ["C", 0.0, 0.0, 0.3731], ["C", 0.1667, 0.3333, 0.3731], ["C", 0.3333, 0.6667, 0.3731], ["C", 0.3333, 0.1667, 0.3731], ["C", 0.5, 0.5, 0.3731], ["C", 0.6667, 0.8333, 0.3731], ["C", 0.5, 1.0, 0.3731], ["C", 0.6667, 0.3333, 0.3731], ["C", 0.8333, 0.6667, 0.3731], ["C", 0.8333, 0.1667, 0.3731], ["Si", 1.0, 0.5, 0.3363], ["Si", 0.1667, 0.8333, 0.3363], ["Si", 0.0, 0.0, 0.3363], ["Si", 0.1667, 0.3333, 0.3363], ["Si", 0.3333, 0.6667, 0.3363], ["Si", 0.3333, 0.1667, 0.3363], ["Si", 0.5, 0.5, 0.3363], ["Si", 0.6667, 0.8333, 0.3363], ["Si", 0.5, 1.0, 0.3363], ["Si", 0.6667, 0.3333, 0.3363], ["Si", 0.8333, 0.6667, 0.3363], ["Si", 0.8333, 0.1667, 0.3363], ["C", 0.1667, 0.6667, 0.3241], ["C", 0.3333, 0.0, 0.3241], ["C", 0.1667, 0.1667, 0.3241], ["C", 0.3333, 0.5, 0.3241], ["C", 0.5, 0.8333, 0.3241], ["C", 0.5, 0.3333, 0.3241], ["C", 0.6667, 0.6667, 0.3241], ["C", 0.8333, 0.0, 0.3241], ["C", 0.6667, 0.1667, 0.3241], ["C", 0.8333, 0.5, 0.3241], ["C", 0.0, 0.8333, 0.3241], ["C", 0.0, 0.3333, 0.3241], ["H", 0.1667, 0.6667, 0.3033], ["H", 0.3333, 0.0, 0.3033], ["H", 0.1667, 0.1667, 0.3033], ["H", 0.3333, 0.5, 0.3033], ["H", 0.5, 0.8333, 0.3033], ["H", 0.5, 0.3333, 0.3033], ["H", 0.6667, 0.6667, 0.3033], ["H", 0.8333, 0.0, 0.3033], ["H", 0.6667, 0.1667, 0.3033], ["H", 0.8333, 0.5, 0.3033], ["H", 0.0, 0.8333, 0.3033], ["H", 0.0, 0.3333, 0.3033], ["Si", 0.9905, 0.488, 0.9994], ["Si", 0.1687, 0.8336, 0.9994], ["Si", 0.9981, 0.0001, 0.9988], ["Si", 0.1667, 0.3338, 0.9989], ["Si", 0.3241, 0.6625, 0.9992], ["Si", 0.3337, 0.1696, 0.999], ["Si", 0.5015, 0.5048, 0.9977], ["Si", 0.6657, 0.8356, 0.9982], ["Si", 0.4997, 0.0021, 0.0095], ["Si", 0.6638, 0.3348, 0.0004], ["Si", 0.8374, 0.666, 0.9995], ["Si", 0.8324, 0.1641, 1.0], ["C", 0.1593, 0.6621, 0.0116], ["C", 0.3324, 0.002, 0.0128], ["C", 0.1657, 0.1665, 0.0113], ["C", 0.3333, 0.5009, 0.0112], ["C", 0.4963, 0.8315, 0.0119], ["C", 0.4982, 0.3362, 0.0116], ["C", 0.6683, 0.6693, 0.0108], ["C", 0.8315, 0.9985, 0.0118], ["C", 0.6681, 0.1688, 0.0128], ["C", 0.831, 0.4976, 0.0126], ["C", 0.0027, 0.836, 0.0115], ["C", 0.999, 0.329, 0.0123], ["Si", 0.164, 0.6647, 0.0483], ["Si", 0.3319, 0.0003, 0.0498], ["Si", 0.1664, 0.167, 0.0482], ["Si", 0.3329, 0.4995, 0.0481], ["Si", 0.4993, 0.8316, 0.0495], ["Si", 0.4995, 0.335, 0.0483], ["Si", 0.6673, 0.6671, 0.0479], ["Si", 0.8338, 0.9994, 0.0484], ["Si", 0.6682, 0.1682, 0.0499], ["Si", 0.8329, 0.5001, 0.0487], ["Si", 0.0002, 0.8336, 0.0483], ["Si", 0.0005, 0.3324, 0.0486], ["C", 0.1667, 0.5, 0.061], ["C", 0.3333, 0.8333, 0.061], ["C", 0.1667, 1.0, 0.061], ["C", 0.3333, 0.3333, 0.061], ["C", 0.5, 0.6667, 0.061], ["C", 0.5, 0.1667, 0.061], ["C", 0.6667, 0.5, 0.061], ["C", 0.8333, 0.8333, 0.061], ["C", 0.6667, 1.0, 0.061], ["C", 0.8333, 0.3333, 0.061], ["C", 0.0, 0.6667, 0.061], ["C", 0.0, 0.1667, 0.061], ["Si", 0.1667, 0.5, 0.0977], ["Si", 0.3333, 0.8333, 0.0977], ["Si", 0.1667, 1.0, 0.0977], ["Si", 0.3333, 0.3333, 0.0977], ["Si", 0.5, 0.6667, 0.0977], ["Si", 0.5, 0.1667, 0.0977], ["Si", 0.6667, 0.5, 0.0977], ["Si", 0.8333, 0.8333, 0.0977], ["Si", 0.6667, 1.0, 0.0977], ["Si", 0.8333, 0.3333, 0.0977], ["Si", 0.0, 0.6667, 0.0977], ["Si", 0.0, 0.1667, 0.0977], ["C", 0.1667, 0.6667, 0.1099], ["C", 0.3333, 0.0, 0.1099], ["C", 0.1667, 0.1667, 0.1099], ["C", 0.3333, 0.5, 0.1099], ["C", 0.5, 0.8333, 0.1099], ["C", 0.5, 0.3333, 0.1099], ["C", 0.6667, 0.6667, 0.1099], ["C", 0.8333, 0.0, 0.1099], ["C", 0.6667, 0.1667, 0.1099], ["C", 0.8333, 0.5, 0.1099], ["C", 0.0, 0.8333, 0.1099], ["C", 0.0, 0.3333, 0.1099], ["Si", 0.1667, 0.6667, 0.1466], ["Si", 0.3333, 0.0, 0.1466], ["Si", 0.1667, 0.1667, 0.1466], ["Si", 0.3333, 0.5, 0.1466], ["Si", 0.5, 0.8333, 0.1466], ["Si", 0.5, 0.3333, 0.1466], ["Si", 0.6667, 0.6667, 0.1466], ["Si", 0.8333, 0.0, 0.1466], ["Si", 0.6667, 0.1667, 0.1466], ["Si", 0.8333, 0.5, 0.1466], ["Si", 0.0, 0.8333, 0.1466], ["Si", 0.0, 0.3333, 0.1466], ["C", 1.0, 0.5, 0.1587], ["C", 0.1667, 0.8333, 0.1587], ["C", 0.0, 0.0, 0.1587], ["C", 0.1667, 0.3333, 0.1587], ["C", 0.3333, 0.6667, 0.1587], ["C", 0.3333, 0.1667, 0.1587], ["C", 0.5, 0.5, 0.1587], ["C", 0.6667, 0.8333, 0.1587], ["C", 0.5, 1.0, 0.1587], ["C", 0.6667, 0.3333, 0.1587], ["C", 0.8333, 0.6667, 0.1587], ["C", 0.8333, 0.1667, 0.1587], ["Si", 1.0, 0.5, 0.1954], ["Si", 0.1667, 0.8333, 0.1954], ["Si", 0.0, 0.0, 0.1954], ["Si", 0.1667, 0.3333, 0.1954], ["Si", 0.3333, 0.6667, 0.1954], ["Si", 0.3333, 0.1667, 0.1954], ["Si", 0.5, 0.5, 0.1954], ["Si", 0.6667, 0.8333, 0.1954], ["Si", 0.5, 1.0, 0.1954], ["Si", 0.6667, 0.3333, 0.1954], ["Si", 0.8333, 0.6667, 0.1954], ["Si", 0.8333, 0.1667, 0.1954], ["C", 0.1667, 0.6667, 0.2077], ["C", 0.3333, 0.0, 0.2077], ["C", 0.1667, 0.1667, 0.2077], ["C", 0.3333, 0.5, 0.2077], ["C", 0.5, 0.8333, 0.2077], ["C", 0.5, 0.3333, 0.2077], ["C", 0.6667, 0.6667, 0.2077], ["C", 0.8333, 0.0, 0.2077], ["C", 0.6667, 0.1667, 0.2077], ["C", 0.8333, 0.5, 0.2077], ["C", 0.0, 0.8333, 0.2077], ["C", 0.0, 0.3333, 0.2077], ["H", 0.1667, 0.6667, 0.2284], ["H", 0.3333, 0.0, 0.2284], ["H", 0.1667, 0.1667, 0.2284], ["H", 0.3333, 0.5, 0.2284], ["H", 0.5, 0.8333, 0.2284], ["H", 0.5, 0.3333, 0.2284], ["H", 0.6667, 0.6667, 0.2284], ["H", 0.8333, 0.0, 0.2284], ["H", 0.6667, 0.1667, 0.2284], ["H", 0.8333, 0.5, 0.2284], ["H", 0.0, 0.8333, 0.2284], ["H", 0.0, 0.3333, 0.2284], ["Sr", 0.4644, 0.9133, 0.9518], ["Sr", 0.9281, 0.6348, 0.8223], ["O", 0.65, 0.8427, 0.967], ["Sr", 0.5073, 0.1559, 0.6535], ["O", 0.3474, 0.908, 0.6675], ["O", 0.7605, 0.5498, 0.8606], ["O", 0.6124, 0.4353, 0.6457], ["O", 0.2561, 0.3022, 0.7917], ["Sr", 0.2458, 0.6649, 0.6534], ["Sr", 0.9991, 0.4511, 0.7044], ["O", 0.7964, 0.0971, 0.7918], ["O", 0.7447, 0.9945, 0.6175], ["O", 0.4125, 0.4268, 0.7359], ["O", 0.6747, 0.3207, 0.5636], ["O", 0.5195, 0.086, 0.7487], ["Sr", 0.6323, 0.4587, 0.5934], ["In", 0.7768, 0.2944, 0.9407], ["O", 0.0192, 0.0245, 0.5638], ["O", 0.8255, 0.5229, 0.737], ["O", 0.0057, 0.1634, 0.8504], ["In", 0.365, 0.6334, 0.8193], ["O", 0.8793, 0.4271, 0.6118], ["O", 0.075, 0.5623, 0.8988], ["Sr", 0.1659, 0.0013, 0.9374], ["Sr", 0.0391, 0.6467, 0.9424], ["O", 0.0693, 0.2676, 0.7453], ["O", 0.8302, 0.6575, 0.5653], ["O", 0.7756, 0.4573, 0.9155], ["O", 0.1997, 0.5007, 0.845], ["O", 0.725, 0.8447, 0.8713], ["Sr", 0.3709, 0.1993, 0.7576], ["O", 0.5844, 0.3746, 0.7872], ["Sr", 0.7109, 0.0019, 0.8346], ["O", 0.336, 0.1673, 0.5642], ["Sr", 0.6701, 0.6974, 0.6489], ["In", 0.4407, 0.3593, 0.8148], ["O", 0.4249, 0.8424, 0.8311], ["O", 0.8721, 0.1995, 0.9174], ["O", 0.481, 0.4817, 0.8981], ["O", 0.382, 0.213, 0.8454], ["O", 0.6445, 0.6458, 0.6933], ["In", 0.1908, 0.1883, 0.5882], ["O", 0.7795, 0.3071, 0.6724], ["O", 0.3928, 0.2053, 0.6897], ["O", 0.169, 0.3377, 0.9669], ["O", 0.8744, 0.6972, 0.6218], ["Sr", 0.9572, 0.3232, 0.8772], ["O", 0.8201, 0.1582, 0.9683], ["In", 0.6158, 0.6246, 0.8701], ["Sr", 0.517, 0.8064, 0.5946], ["Sr", 0.2612, 0.3239, 0.8691], ["O", 0.4167, 0.6356, 0.7807], ["O", 0.1539, 0.3245, 0.5629], ["O", 0.1396, 0.1827, 0.9115], ["Sr", 0.3307, 0.5351, 0.9349], ["Sr", 0.2648, 0.957, 0.8265], ["O", 0.1373, 0.8155, 0.5636], ["O", 0.1103, 0.2646, 0.6173], ["Sr", 0.2766, 0.7222, 0.8743], ["Sr", 0.7303, 0.7173, 0.9396], ["Sr", 0.6319, 0.4146, 0.699], ["Sr", 0.5969, 0.9161, 0.7654], ["O", 0.5317, 0.0074, 0.5649], ["Sr", 0.6425, 0.5864, 0.7586], ["Sr", 0.1897, 0.5009, 0.5944], ["O", 0.8555, 0.6654, 0.9685], ["O", 0.3342, 0.6778, 0.5636], ["O", 0.0692, 0.8467, 0.7957], ["O", 0.1423, 0.9898, 0.734], ["O", 0.9693, 0.4554, 0.9683], ["O", 0.4909, 0.5007, 0.565], ["O", 0.5591, 0.1411, 0.9215], ["O", 0.9586, 0.8005, 0.9127], ["Sr", 0.3428, 0.978, 0.7113], ["O", 0.426, 0.6107, 0.6308], ["Sr", 0.6497, 0.9977, 0.8986], ["Sr", 0.0683, 0.6796, 0.7607], ["O", 0.1966, 0.8508, 0.9682], ["Sr", 0.5984, 0.2935, 0.8783], ["In", 0.0036, 0.1796, 0.9445], ["O", 0.5061, 0.5139, 0.9658], ["Sr", 0.757, 0.3027, 0.7698], ["O", 0.4957, 0.5513, 0.8354], ["In", 0.8406, 0.4937, 0.6472], ["Sr", 0.3277, 0.3547, 0.6463], ["Sr", 0.501, 0.3308, 0.938], ["In", 0.9279, 0.6303, 0.8884], ["O", 0.0878, 0.7945, 0.8588], ["O", 0.976, 0.4883, 0.7933], ["O", 0.712, 0.1708, 0.8636], ["Sr", 0.9884, 0.9645, 0.8757], ["O", 0.2886, 0.1226, 0.6205], ["Sr", 0.1081, 0.8853, 0.6492], ["O", 0.6551, 0.3204, 0.9693], ["Sr", 0.9127, 0.1562, 0.6495], ["Sr", 0.8057, 0.2175, 0.584], ["Sr", 0.9873, 0.0188, 0.7695], ["In", 0.9898, 0.6408, 0.5903], ["Sr", 0.1613, 0.1918, 0.7053], ["O", 0.6854, 0.8435, 0.563], ["O", 0.0057, 0.6369, 0.6728], ["Sr", 0.8855, 0.814, 0.71], ["O", 0.0003, 0.487, 0.5637], ["O", 0.2236, 0.6076, 0.734], ["Sr", 0.0358, 0.305, 0.8103], ["O", 0.9925, 0.003, 0.9665], ["O", 0.7666, 0.8411, 0.7496], ["O", 0.982, 0.9969, 0.6745], ["O", 0.4285, 0.7808, 0.9126], ["O", 0.1799, 0.7283, 0.6137], ["In", 0.2535, 0.4525, 0.7581], ["Sr", 0.3264, 0.9698, 0.5895], ["Sr", 0.8563, 0.8715, 0.5931], ["O", 0.3349, 0.1613, 0.9679], ["O", 0.1937, 0.4185, 0.68], ["O", 0.3195, 0.6719, 0.9681], ["Sr", 0.4036, 0.5918, 0.7051]]}, "definitions": "The barrier for holes is the channel's valence edge less the insulator's, and that for electrons is the insulator's conduction edge less the channel's. By our own rule, the glass's valence edge passes over one filled level for every 20 anions, which in oxides usually puts it 0.2 to 0.7 eV under the highest, and with nitrogen can put it further. Its conduction edge passes over up to as many empty levels that are spread over fewer than ten atoms.", "run_times": ["r²SCAN and HSE06 on the channel's crystal (8 atoms): 8 s on 16 vCPUs (Intel Xeon).", "melt, quench and vibrations of the glass with PET-MAD, 6 runs (105 atoms): 1,343 to 1,668 s each on 4 vCPUs (AMD EPYC).", "r²SCAN relaxation of the glass in the DFT code, 6 runs (105 atoms): 202 to 889 s each on 16 vCPUs (AMD EPYC, Intel Xeon).", "levels of the glass in the DFT code, once with HSE06 and twice with dielectric-dependent PBE0, 6 runs (105 atoms): 339 to 580 s each on 16 vCPUs (AMD EPYC, Intel Xeon).", "melt and quench of the insulator on the channel with PET-MAD, 10 runs (285 atoms): 928 to 1,990 s each on 16 vCPUs (AMD EPYC).", "r²SCAN relaxation of the stack in the DFT code, 10 runs (381 atoms): 264 to 814 s each on 16 vCPUs (AMD EPYC, Intel Xeon)."]}